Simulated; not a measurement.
{"formula": "Sc6WO12", "space_group": "R-3", "property": "large polarons", "method": {"name": "r²SCAN, by Fröhlich's model and Feynman's solution of it, from the band masses, the Born charges and the vibrations at Γ", "program": "dft", "known_error": "In our tests on six simple semiconductors and halides, the electrons' coupling lay within 20% of the value that follows from measurements in five (listed by Devreese, arXiv:cond-mat/0004497) and was half of it in CuCl (whose measured phonon we took from memory), and holes, edges of d or f bands and compounds of Pb, Bi or Po weren't tested."}, "notes": ["Spin–orbit coupling is left out. Where an edge is made of the levels of W, other than s levels, it can change that carrier's mass severalfold, and the other values change with the mass.", "Masses are in electron masses, at the polar phonons' energy from each band edge, and α is the Fröhlich coupling. The model leaves out short-range forces, which can trap a carrier whatever its α.", "Here k is in the reciprocal vectors of the cell that is given.", "The remaining notes are on the crystal's structure and ground state.", "In a wide-gap oxide of Ti, V, Nb, Ta, Mo or W, the gap in r²SCAN is typically 0 to 15% below the measured edge of absorption, by our tests."], "values": {"electron_frohlich_coupling": 6.39, "electron_polaron_binding_meV": null, "electron_polaron_mass_m_e": null, "hole_frohlich_coupling": 3.18, "hole_polaron_binding_meV": 260, "hole_polaron_mass_m_e": null, "mean_longitudinal_polar_phonon_meV": 79}, "structure": {"cell": {"a": 9.242, "c": 8.728}, "sites": [["Sc", "18f", 0.0331, 0.2498, 0.639], ["W", "3a", 0, 0, 0], ["O", "18f", 0.0243, 0.1847, 0.8796], ["O", "18f", 0.0242, 0.2169, 0.3945]], "relaxed_in": "r²SCAN", "starting_structure": "a calculated one from the Materials Cloud three-dimensional crystals database, as copied in the data set Massive Atomic Diversity"}, "ground_state": {"method": "r²SCAN", "program": "dft", "energy_above_hull_meV_per_atom": 0, "magnetic_order": "none"}, "notes_on_the_results": {"notes": ["ε∞ is 4.82 and ε₀ is 30.1, and 1/ε∞ − 1/ε₀, as a mean over directions, is 0.174. The longitudinal polar modes that screen most lie between 48 and 96 meV.", "Electrons, at a point near k = (0, 0, 1.02): the conductivity mass is 8.5, and α uses ⟨√m⟩² = 7.5. Summed over the polar modes, α is 6.39, and with a mean phonon of 78 meV the length √(ħ/2mω) is 2.6 Å. The polaron is bound by 567 meV, and its mass is 100. With the band's anisotropy, the coupling adds to the polaron's mass, to first order, as α = 7.74 would in a round band. By direction and band, the masses run from about 3.0 to 14 or more, so one mass stands for them only roughly. The polaron's binding and mass count as no value, since so strongly coupled a carrier may well trap itself and hop, which a large polaron's model doesn't describe. Many carriers would lie further from the edge than the band was followed, so the conductivity mass and the polaron's mass are rough.", "Holes, at Γ: the conductivity mass is 2.2, and α uses ⟨√m⟩² = 1.8. Summed over the polar modes, α is 3.18, and with a mean phonon of 78 meV the length √(ħ/2mω) is 5.1 Å. The polaron is bound by 260 meV, and its mass is 5.2. With the band's anisotropy, the coupling adds to the polaron's mass, to first order, as α = 4.00 would in a round band. By direction and band, the masses run from about 0.57 to 3.6 or more, so one mass stands for them only roughly. So heavy a carrier, with so short a length, may really be a small polaron, which this model doesn't describe. The band is no ellipsoid, and by a rough estimate its warping could change the polaron's mass by over a fifth. So the polaron's mass counts as no value. Another valley at a point near k = (0.89, −0.84, 0.51), 0.06 eV further from the gap, is left out. By another interpolation of the bands, summed over the whole zone with any other valleys, the conductivity mass is about 2.8 instead.", "Each band within 0.12 eV of an edge is calculated out to 0.4 Å⁻¹ from it, and interpolated smoothly between the calculated directions. The conductivity mass is from the carriers' mean squared speed in those bands, by Boltzmann's weights. Their kT is set to two fifths of the phonons' energy, so that a parabolic band's current would be carried at that energy.", "For the coupling and the range of masses, a band is taken as a parabola in each direction, which understates α and the polaron's mass where it flattens further out. Where it doesn't reach the phonons' energy, the parabola is fitted where it comes nearest to that, and is rough. In the coupling, a split-off band counts by its Boltzmann factor at 300 K, or is left out if it's over 0.04 eV away and flat in some direction. A polaron's mass is the conductivity mass times the factor that Feynman's whole solution gives for the ellipsoid that best fits its band."]}, "run_times": {"this_property": ["r²SCAN DFPT Γ-point phonons, permittivity and Born charges with their ground state (19 atoms, 54 k-points, 96-point k-mesh for the field's response in a reduced basis): 4.8 min on 16 vCPUs (AMD EPYC).", "r²SCAN single point with band energies, 4 runs (19 atoms, 54 k-points): from 4 s to 10 s (both of those: bands at 45 k-points) on 16 vCPUs, summing to 28 s.", "r²SCAN single point with band energies, 3 runs (19 atoms, 54 k-points): from 5 s (bands at 1 k-point) to 1.7 min (bands at 169 k-points) on 4 vCPUs, summing to 1.9 min.", "Together these used 93 vCPU-minutes."]}}